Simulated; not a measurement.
{"formula": "PaU2S6", "space_group": "Immm", "property": "magnetic ground state among collinear orders", "method": {"name": "r²SCAN", "program": "dft", "known_error": "On compounds of Ce, Yb and the actinides in our tests, it told rightly whether a magnet has a net moment or is an antiferromagnet in 29 of 41, and gave moments to 30 of 43 that have no magnetic order. Its competing phases and elements may have used any of our builds. Put on one zero, their energies agreed within 0.13 meV per atom in nine of ten, but about one magnetic run in fifty ended in another state."}, "notes": ["The moments are spins alone, and a site's is that within a sphere whose radius is about 0.4 of its atom's shortest bond.", "A label such as S1 counts that element's sites, in the structure's order.", "The polarisation is averaged over about 0.1 eV.", "Few compounds of Pa have been made, so a missing competing phase is likelier than usual.", "A partly filled 5f shell has several states in r²SCAN, and a calculation can end in one that is up to 0.1 eV per atom above the lowest, with another gap and another ranking of the magnetic orders.", "The moments on uranium are the spins alone, without the orbital moment, which opposes the spin and is usually as large or larger. The real moments on uranium, and their order, may be quite different, or they may vanish.", "r²SCAN can give a metal moments that are too large, or that the real one lacks, and can choose the wrong order."], "caution": "Some of these results are doubtful; see the notes after them.", "values": {"magnetic_order": "ferromagnetic", "kind_of_order_is_decided_in_this_method": true, "net_moment_μB_per_formula_unit": 5.0, "magnetisation_T": 0.28, "site_moments_μB": {"Pa": 0.27, "U": 2.24, "S1": -0.04, "S2": -0.05}, "spin_polarisation_at_fermi_level_percent": 100, "whole_band_gap_of_the_insulating_spin_eV": 1.94, "with_spin_orbit": {"sizes_of_spin_moments_μB": {"Pa": 0.26, "U": 2.05}, "net_spin_moment_μB_per_formula_unit": 4.67}, "without_it_on_the_same_k_points": {"sizes_of_spin_moments_μB": {"Pa": 0.28, "U": 2.21}, "net_spin_moment_μB_per_formula_unit": 5.0}, "list_of_orders": [{"order": "parallel spins (0.5 μB on Pa)", "energy_meV_per_magnetic_atom": 0}, {"order": "parallel spins", "energy_meV_per_magnetic_atom": 6.1}, {"order": "spins opposed in all of the U–U pairs at 4.52 Å, half at 4.61 Å and none at 4.74 Å (0.1 μB on Pa)", "energy_meV_per_magnetic_atom": 8.9}, {"order": "spins opposed in none of the U–U pairs at 4.52 Å, 1/4 at 4.61 Å and half at 4.74 Å", "energy_meV_per_magnetic_atom": 9.2}]}, "structure": {"cell": {"a": 4.588, "b": 6.555, "c": 13.898}, "sites": [["Pa", "2a", 0, 0, 0], ["U", "4i", 0, 0, 0.333], ["S", "4h", 0, 0.2578, 0.5], ["S", "8l", 0, 0.2467, 0.1629]], "relaxed_in": "r²SCAN", "starting_structure": "a calculated one from the Alexandria database"}, "ground_state": {"method": "r²SCAN", "program": "dft", "energy_above_hull_meV_per_atom": 0}, "notes_on_the_results": {"notes": ["The values with spin–orbit coupling rest on a further run, with no atom moved and the spins started along c. All the others leave it out. A small change in an actinide's spin doesn't show that the coupling matters little. ", "By their coarse meshes of k-points, the list's energies can be several meV off.", "This is the lowest state found from 18 collinear starts. The list's distances and energies, per Pa or U atom, are from rougher runs with fewer k-points, on the structure to which parallel spins first relaxed. With the two compared states relaxed and with the full k-points, the best other state (spins opposed in none of the pairs at 4.52 Å, half at 4.61 Å and none at 4.74 Å) lies 7.2 meV per Pa or U atom higher. The list leaves out further states, from +9.8 up.", "It is a half-metal, with its gap in the minority spin. r²SCAN puts the filled 5f levels of protactinium and uranium too high and the empty ones too low, which can close a gap, and then makes its magnetic order and spin polarisation unreliable.", "Spin–orbit coupling takes the ground state's density of states at the Fermi level from 0.32 to 0.45 per eV per atom."]}}